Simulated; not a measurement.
{"formula": "EuF2", "space_group": "Fm-3m", "property": "a calculation that gave no result", "of": "the electronic and static permittivities, Born charges and optical vibrations at Γ", "method": {"name": "the dielectric response, starting from the crystal as relaxed in HSE06+D3", "program": "our DFT code", "in_general": "Perturbation theory gives the electronic permittivity and, except in most magnets, the Born charges. Where it can't take the ground state's functional, another stands in. Harmonic vibrations give the ions' part. Against measurements, r²SCAN's electronic permittivity was typically 5% off (HSE06's 2%), at worst 31% high or 66% low, and the top frequency 3%. Across 120 crystals, r²SCAN's static permittivity was typically 4% off below 20, and 21% above. Our DFT code gives the electrons' response and force constants. A repeat uses VASP. Our own scripts take slopes where runs give only forces or Berry phases, impose symmetry and sum rules, find the modes, and apply Gonze and Lee's formulas."}, "notes": ["Its times may leave out other runs that it had begun."], "structure": {"cell": {"a": 5.801}, "sites": [["Eu", "4a", 0, 0, 0], ["F", "8c", 0.25, 0.25, 0.25]], "relaxed_in": "HSE06+D3", "starting_structure": "a measured one from the Crystallography Open Database"}, "notes_on_the_results": {"notes": ["The electrons, or their response, did not reach self-consistency."]}, "run_times": {"this_calculation": ["Our DFT code, HSE06+D3 DFPT Γ-point phonons with their ground state, with its SCF unconverged, 2 runs (6 atoms, 108 k-points, spin-polarised): 9 to 36 s each on 32 vCPUs."]}}